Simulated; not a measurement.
{"formula": "Y3Ag2Si4", "space_group": "C2/m", "property": "optical response and colour of a metal", "method": {"name": "r²SCAN", "program": "dft", "known_error": "In our tests on 21 metals, its reflectance near 633 nm missed the measured one by 4 percentage points in the median, but by 19 to 28 in copper, TiN and AuAl₂, and in an earlier test by 38 in VN."}, "notes": ["The spectrum is that of independent particles, without local fields or spin–orbit coupling. The free electrons' damping isn't calculated, but taken as 0.1 eV. The transitions between bands are smeared by 0.1 eV, and their lifetimes, which would smooth peaks and dips, are left out.", "A reflectance is a flat surface's at normal incidence, and the colour is that of its mirror reflection in daylight. They and ε are means over polarisations. The film is free-standing and has that mean ε, and the sunlight is AM1.5G. The sphere is far smaller than the wavelength, and a value for a range is a mean over photon energy.", "r²SCAN puts the filled d bands of Ag too high, so any transitions from them begin too low, in a true metal by some tenths of an eV.", "The lowest plasmon is taken as the first energy at which ε₁ rises through zero with an ε₂ under 2, or under 5 if that zero is sharp. The strongest peak of energy loss can lie far higher. Over 8 eV ε₁ often grazes zero, so the plasmon can be many eV wide, and another zero could have counted. Its energy hasn't been tested against measurement."], "structure": {"cell": {"a": 10.744, "b": 4.228, "c": 8.22, "beta": 103.51}, "sites": [["Y", "2a", 0, 0, 0], ["Y", "4i", 0.339, 0, 0.3264], ["Ag", "4i", 0.3838, 0, 0.7181], ["Si", "4i", 0.0577, 0, 0.3951], ["Si", "4i", 0.279, 0, 0.9508]], "relaxed_in": "r²SCAN", "starting_structure": "a calculated one from the Alexandria database"}, "values": {"unscreened_plasma_energy_of_free_electrons_eV": 3.37, "least_unscreened_plasma_energy_over_polarisations_eV": 2.66, "polarisation_of_plasmon_and_onset": "in the direction in which the crystal conducts best", "lowest_plasmon_eV": 14.73, "interband_onset_eV": null, "reflectance_percent": {"450 nm": 46, "550 nm": 49, "633 nm": 48, "650 nm": 48}, "permittivity_at_633_nm": {"ε1": 3.6, "ε2": 17}, "interband_ε2": {"0.5 eV": 40, "0.75 eV": 30, "1 eV": 30, "1.25 eV": 22, "1.5 eV": 19, "2 eV": 17, "3 eV": 12, "5 eV": 9.3}, "colour_CIELAB": {"L*": 75, "a*": -1, "b*": 3, "C*": 3}, "sunlight_absorbed_by_an_opaque_piece_percent": 48, "daylight_through_a_10_nm_film_percent": 27, "width_of_hyperbolic_range_eV": 0.0, "absorption_of_a_small_sphere_in_water_um2_per_um3": {"400 to 700 nm": 16, "700 to 1350 nm": 6.1}, "mean_interband_ε2_from_800_to_2500_nm": 27}, "ground_state": {"method": "r²SCAN", "program": "dft", "energy_above_hull_meV_per_atom": 4, "magnetic_order": "none"}, "notes_on_the_results": {"notes": ["The free electrons' plasma energy is 3.37 eV (3.7 along b, 3.6 at 28° from a and 2.7 at 41° from c). The plasmon is given for light polarised in the direction in which the crystal conducts best. That polarisation's ε₁ first rises through zero at 1.99 eV, but with an ε₂ of 15 that is too damped to count as a plasmon. The lowest zero that is sharp, or has little loss, is the plasmon at 14.73 eV.", "For light polarised in the direction in which the crystal conducts best, the ε₂ of the transitions between bands is already over 1 at 0.3 eV, the lowest energy that is looked at, so no onset is given. A clear window, in which it stays under 1 just above the plasmon, is looked for only where the plasmon lies under 5 eV.", "At 633 nm, by axis, ε is −0.43 + 15i along b, 4.3 + 21i at 26° from c and 6.9 + 14i at 40° from a. Depending on the polarisation, the reflectance runs from 41 to 52%, a contrast of 11 points.", "The absorption of a small sphere of it in water has no strong, clear peak between 0.5 and 5 eV, but rises to 56 μm² per μm³ by 5 eV. The sphere's plasmon needs ε₁ near −3.5 and a small ε₂.", "From 0.40 eV to 1.98 eV, ε₁ is negative for one polarisation and positive for another, and that is the widest of several such stretches. But to count as hyperbolic it has to be larger in size than ε₂ in both, and no such range is 0.05 eV wide. Within that stretch it comes nearest at 1.24 eV, where ε is −10 + 28i along b and 11 + 18i at 6° from c."]}, "run_times": {"this_property": ["r²SCAN single point with independent-particle optics (9 atoms, 384 k-points, 112 bands, k·p interpolation between the k-points): 40 s on 16 vCPUs (AMD EPYC)."]}}